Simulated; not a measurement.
{"formula": "Rb2MoOF5", "space_group": "I4mm", "property": "relaxed structure and formation energy", "method": {"name": "r²SCAN+U (U = 2.7 eV on Mo)", "program": "dft", "known_error": "On oxides and halides with a U in our tests, it missed measured formation enthalpies by 0.03 eV per atom and volumes by 1% on average. Its competing phases and elements may have used any of our builds. Put on one zero, their energies agreed within 0.13 meV per atom in nine of ten, but about one magnetic run in fifty ended in another state."}, "notes": ["A learned potential took the relaxation's first steps, and DFT finished it. No distortion of lower symmetry was looked for, except any that an order of spins or orbitals brings, so the crystal may be unstable against one.", "The hull is built from a list of measured and predicted phases of these elements, in the same method. Most of those were relaxed by a learned potential and then loosely by DFT, which in a few left the potential's cell as it was.", "The energies of the metals with a U, and of O₂, F₂ and Cl₂, each have a shift that is fitted to measured formation enthalpies.", "In our tests on fluorides of Cr and Co, the method favoured the metal's higher valence by about 0.2 eV per metal atom, which bears on the energy above the hull.", "A label such as F1 counts that element's sites, in the structure's order.", "The formation energy is relative to bcc Rb, Mo's fitted energy, O₂'s fitted energy and F₂'s fitted energy.", "Our list of phases has no other structure of this formula, so none was compared.", "The gap in r²SCAN+U may be too narrow, but a U on Mo or W can also open a gap in a crystal that is really a metal.", "r²SCAN+U can choose the wrong magnetic order, or give one to a crystal that really has none.", "A U can give moments to a compound with one d electron that really has none, as it does the metal SrVO₃, and VO₂, whose ions really pair."], "caution": "Some of these results are doubtful; see the notes after them.", "structure": {"cell": {"a": 6.184, "c": 8.603}, "sites": [["Rb", "4b", 0, 0.5, 0], ["Mo", "2a", 0, 0, 0.239], ["O", "2a", 0, 0, 0.0411], ["F", "2a", 0, 0, 0.4727], ["F", "8c", 0.2234, 0.2234, 0.2637]], "relaxed_in": "r²SCAN+U (U = 2.7 eV on Mo)", "before_relaxation": {"source": "a calculated one from the Alexandria database", "space_group": "I4mm", "cell": {"a": 6.329, "c": 8.875}, "sites": [["Rb", "4b", 0, 0.5, 0], ["Mo", "2a", 0, 0, 0.2441], ["O", "2a", 0, 0, 0.0478], ["F", "2a", 0, 0, 0.4738], ["F", "8c", 0.2224, 0.2224, 0.2672]]}}, "values": {"formation_energy_eV_per_atom": -2.852, "energy_above_hull_meV_per_atom": 4, "band_gap_eV": 2.76, "gap_is_direct": true, "least_direct_gap_eV": 2.76, "density_g_per_cm3": 3.81, "volume_Å3_per_atom": 18.28, "magnetic_order": "ferromagnetic", "kind_of_order_is_decided_in_this_method": false, "net_moment_μB_per_formula_unit": 1.0, "dimensions_of_bonding": 3, "is_polar": true, "nearest_neighbours_Å": {"Mo–O": 1.7, "Mo–F": 1.97, "Rb–F": 2.99}, "neighbours": {"Rb": "10 F (4 at 2.99, 2 at 3.10 and 4 at 3.16 Å) and 2 O at 3.11 Å [RbF₁₀O₂ cuboctahedron]", "Mo": "1 O at 1.70 Å and 5 F (4 at 1.97 and 1 at 2.01 Å) [MoOF₅ octahedron, uneven bonds, angles 84 to 96°]", "O": "1 Mo at 1.70 Å and 4 Rb at 3.11 Å", "F1": "1 Mo at 2.01 Å and 4 Rb at 3.10 Å", "F2": "1 Mo at 1.97 Å and 4 Rb (2 at 2.99 and 2 at 3.16 Å)"}, "shortest_distances_of_other_pairs_Å": {"Rb–Mo": 3.71}, "lowest_mixture_of_other_formulas": [{"formula": "Rb2MoF6", "space_group": "P-3m1", "share_of_atoms": 0.5, "formation_energy_eV_per_atom": -2.997, "structure_is_from": "our own calculations"}, {"formula": "Rb2MoO2F4", "space_group": "Cmc2_1", "share_of_atoms": 0.5, "formation_energy_eV_per_atom": -2.715, "structure_is_from": "the Materials Project"}], "energy_above_that_mixture_meV_per_atom": 4}, "notes_on_the_results": {"notes": ["Another state ties with parallel spins, which are shown by convention.", "The lowest orders that were compared lie within 1 meV per magnetic atom of each other, so in this method the crystal would order only below about 10 K, if at all, unless other pairs of spins couple more strongly.", "The relaxed crystal is itself among the listed phases, one from Alexandria.", "The magnetic order is undecided, since the lowest states are too close to rank with confidence.", "The gap depends on the order: in r²SCAN+U and on the same k-points, another state, with opposed spins and no net moment, has a gap that is 0.09 eV wider.", "Occupations of the d shells' natural orbitals, out of 1 for each spin, with U = 2.7 eV on Mo: Mo, majority 0.98, 0.39, 0.36 × 2, 0.29 and minority 0.37, 0.31 × 2, 0.29, 0.17.", "The electrons with a U may settle in several states, and this is the lowest that a search found in this cell.", "The band gap is direct, at the zone-boundary point k = (0.5, 0.5, 0). Both edges of the gap belong to the majority spin. The valence bands are as high at the zone-boundary point k = (0.5, 0.5, 0.5), to within 0.01 eV. Here k is in the reciprocal axes of the conventional cell."]}, "run_times": {"relaxation_and_ground_state": ["The learned potential PET-MAD, first guess at the structure, which DFT may not use (9 atoms): 13 s on 4 vCPUs (AMD EPYC).", "r²SCAN+U single point, 11 runs: from 4 s (9 atoms, 3×3×3 k-mesh, spin-polarised, light settings) to 16 s (9 atoms, 6×6×6 k-mesh, spin-polarised) on 4 vCPUs (AMD EPYC), summing to 1.9 min.", "r²SCAN+U single point (18 atoms, 108 k-points, spin-polarised): 21 s on 16 vCPUs (AMD EPYC).", "r²SCAN+U search for the lowest filling of the orbitals, 2 runs (9 atoms, 16 k-points, spin-polarised, light settings): 3 to 14 s each on 4 vCPUs (AMD EPYC).", "r²SCAN+U relaxation (9 atoms, 75 k-points, spin-polarised, 6 steps): 12 s on 4 vCPUs (AMD EPYC).", "r²SCAN+U single point with band energies (9 atoms, 6×6×6 k-mesh, bands at 61 k-points, spin-polarised): 11 s on 16 vCPUs (AMD EPYC).", "r²SCAN+U single point with band energies, 2 runs (9 atoms, 6×6×6 k-mesh, spin-polarised): 14 s (bands at 16 k-points) and 14 s (bands at 15 k-points) on 4 vCPUs (AMD EPYC).", "Together these used 21 vCPU-minutes."]}}